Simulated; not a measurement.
{"formula": "Nb3VB7", "space_group": "Cmcm", "property": "electric field gradients and quadrupole couplings", "method": {"name": "r²SCAN", "program": "dft", "known_error": "In our tests on 74 crystals, 83 quadrupole couplings of various elements lay typically 10% from the measured ones, and within 25% four times in five, though small ones can be far off."}, "notes": ["The gradients are for atoms at rest. Vzz is the tensor's principal value of largest size. A coupling is the size of eQVzz/h, for the isotope's tabulated quadrupole moment Q (Stone, IAEA, INDC(NDS)-0833, 2021). A site's number counts its element's sites in the structure's order."], "caution": "Some of these results are doubtful; see the notes after them.", "structure": {"cell": {"a": 3.164, "b": 14.446, "c": 8.976}, "sites": [["Nb", "4c", 0, 0.248, 0.25], ["Nb", "8f", 0, 0.1073, 0.5516], ["V", "4c", 0, 0.0468, 0.25], ["B", "4c", 0, 0.4337, 0.25], ["B", "8f", 0, 0.2719, 0.5331], ["B", "8f", 0, 0.3655, 0.6508], ["B", "8f", 0, 0.4855, 0.5915]], "relaxed_in": "r²SCAN", "starting_structure": "a calculated one from the Alexandria database"}, "values": {"sites": {"Nb1": {"Vzz_1e21_V_per_m2": 5.18, "asymmetry": 0.31, "isotope": "93Nb", "quadrupole_coupling_size_MHz": 40.1, "highest_NQR_line_MHz": 6.63}, "Nb2": {"Vzz_1e21_V_per_m2": -1.85, "asymmetry": 0.24, "isotope": "93Nb", "quadrupole_coupling_size_MHz": 14.3, "highest_NQR_line_MHz": 2.37}, "V": {"Vzz_1e21_V_per_m2": 3.77, "asymmetry": 0.6, "isotope": "51V", "quadrupole_coupling_size_MHz": 4.74, "highest_NQR_line_MHz": 0.977}, "B1": {"Vzz_1e21_V_per_m2": -0.28, "asymmetry": 0.56, "Vzz_axis": "along a", "isotope": "11B", "quadrupole_coupling_size_MHz": 0.272, "highest_NQR_line_MHz": 0.143}, "B2": {"Vzz_1e21_V_per_m2": -0.45, "asymmetry": 0.64, "Vzz_axis": "at 19° to its shortest bond (to B)", "isotope": "11B", "quadrupole_coupling_size_MHz": 0.445, "highest_NQR_line_MHz": 0.237}, "B3": {"Vzz_1e21_V_per_m2": -0.45, "asymmetry": 0.94, "Vzz_axis": "towards a neighbouring B", "isotope": "11B", "quadrupole_coupling_size_MHz": 0.444, "highest_NQR_line_MHz": 0.252}, "B4": {"Vzz_1e21_V_per_m2": 0.59, "asymmetry": 0.59, "Vzz_axis": "at 85° to its shortest bond (to B)", "isotope": "11B", "quadrupole_coupling_size_MHz": 0.58, "highest_NQR_line_MHz": 0.307}}}, "ground_state": {"method": "r²SCAN", "program": "dft", "energy_above_hull_meV_per_atom": 31, "magnetic_order": "none"}, "notes_on_the_results": {"notes": ["By Löwdin's projections, B2's p orbital along the axis of Vzz holds 0.88 electrons, and the two across it 0.86 each on average; B3's p orbital along the axis of Vzz holds 0.87 electrons, and the two across it 0.87 each on average; B4's p orbital along the axis of Vzz holds 0.82 electrons, and the two across it 0.90 each on average. These counts move charge from anions to cations, so they compare only between sites with like neighbours, and to about 0.03 electron. In our tests an imbalance of under 0.2 electron followed the gradient poorly.", "At Nb1, Nb2 and V, a coarser mesh of k-points may change the gradient by up to a quarter, or by 0.04 × 10²¹ V/m² where it is small.", "Where the asymmetry is near 1, Vzz's sign and axis say little."]}, "run_times": {"this_property": ["r²SCAN single point with electric field gradients, 2 runs (22 atoms): 19 s (900 k-points) and 20 s (540 k-points) on 16 vCPUs (Intel Xeon).", "r²SCAN single point (22 atoms, 540 k-points): 20 s on 16 vCPUs (Intel Xeon).", "Together these used 16 vCPU-minutes."]}}